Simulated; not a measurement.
{"formula": "Bi2O2ICl", "space_group": "P4mm", "property": "orbital make-up of the electronic states", "method": {"name": "r²SCAN+rVV10, with Löwdin's projections of the states", "program": "our DFT code", "known_error": "In our tests on 61 crystals, our DFT code and VASP agreed within 0.05 eV on a centre and 1 point on a share nine times in ten, but another choice of orbitals often changes a share by 10 to 60% of itself, and typically moves a centre by 0.1 eV, or by 0.3 for an early metal's d and 0.7 for a metal's p."}, "notes": ["Our DFT code projects the states on free atoms' orbitals, made orthogonal by Löwdin's method, and our own script averages over energy, so counts and shares are approximate.", "A shell's centre is the mean energy of the middle 80% of its filled states, over all its element's atoms, and its marks are the means around their 10% and 90% points. Its count includes its share of the bonds, so a formally empty shell has one too.", "What a shell has below the lowest energy that is counted, as in the 2s bands of N, O and F, is left out, so its count can be short.", "Energies are from the valence-band top, and states are counted down to −12 eV, or −17 for Bi 6s. A shell may have gaps between its marks, so its centre is a mean and needn't be a level. Weight in a distant band can pull a mark far out, and the centre too.", "The shares of the highest filled and the lowest empty state are means over any states that are degenerate with them. Those within 0.3 eV can differ, since a flatter band nearby can outweigh that state.", "The rest of the states lies in shells that aren't named, such as most elements' outer s, or in no orbital, as between the atoms.", "These states are calculated without spin–orbit coupling, which would split Bi 6p and I 5p.", "The remaining notes are on the crystal's structure and ground state.", "The gap in r²SCAN+rVV10 is typically 20 to 30% too narrow, by our tests.", "With spin–orbit coupling a gap in r²SCAN+rVV10 is usually too narrow, so it needn't be nearer the real one than the gap without."], "structure": {"cell": {"a": 3.934, "c": 8.356}, "sites": [["Bi", "1a", 0, 0, 0], ["Bi", "1b", 0.5, 0.5, 0.2963], ["O", "2c", 0.5, 0, 0.1484], ["I", "1a", 0, 0, 0.5187], ["Cl", "1b", 0.5, 0.5, 0.8417]], "relaxed_in": "r²SCAN+rVV10", "starting_structure": "a calculated one, made by putting other elements into a structure from the Materials Project or the Crystallography Open Database and relaxing it with the learned potential PET-OMat"}, "values": {"filled_shells": {"Bi 6s": {"electrons_per_atom": 1.8, "centre_eV": -9.14, "lower_mark_eV": -10.9, "upper_mark_eV": -1.8}, "Bi 6p": {"electrons_per_atom": 1.4, "centre_eV": -4.08, "lower_mark_eV": -5.6, "upper_mark_eV": -2.1}, "O 2p": {"electrons_per_atom": 5.0, "centre_eV": -3.46, "lower_mark_eV": -6.7, "upper_mark_eV": -1.5}, "I 5p": {"electrons_per_atom": 5.3, "centre_eV": -1.33, "lower_mark_eV": -3.5, "upper_mark_eV": -0.4}, "Cl 3p": {"electrons_per_atom": 5.5, "centre_eV": -2.32, "lower_mark_eV": -4.2, "upper_mark_eV": -1.3}}, "shares_within_0.3_eV_of_the_valence_band_top_percent": {"I 5p": 89, "O 2p": 4, "Bi 6s": 2, "Bi 6p": 2, "Cl 3p": 1, "the rest": 1}, "shares_within_0.3_eV_of_the_conduction_band_bottom_percent": {"Bi 6p": 77, "O 2p": 2, "I 5p": 2, "Bi 6s": 1, "Cl 3p": 1, "the rest": 17}, "shares_of_the_highest_filled_state_percent": {"I 5p": 99, "the rest": 1}, "shares_of_the_lowest_empty_state_percent": {"Bi 6p": 79, "I 5p": 2, "Bi 6s": 1, "the rest": 17}}, "ground_state": {"method": "r²SCAN+rVV10", "program": "our DFT code", "energy_above_hull_meV_per_atom": 12, "magnetic_order": "none"}, "run_times": {"this_property": ["Our DFT code, r²SCAN+rVV10 single point with density of states (6 atoms, 147 k-points, 1,372-point k-mesh for the density of states): 12 s on 16 vCPUs (Intel Xeon)."]}}